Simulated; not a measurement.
{"formula": "YInGa2Br6", "space_group": "R3", "property": "refractive index and optical absorption", "method": {"name": "r²SCAN+rVV10 by independent particles, moved to HSE06's gap, without excitons, local fields, phonons or spin–orbit coupling", "program": "dft", "known_error": "In our tests on 54 crystals with direct gaps over 1.2 eV, it missed the refractive index measured below the gap by 3% on average, while Abbe numbers were about a quarter too high, and absorption near the edge was often only half the measured."}, "notes": ["The onsets share the error of HSE06's gap. In our tests on 31 oxides and halides of Zn, Cd, Ga, In, Ge, Sn or Sb, HSE06's gap was nearly always narrower than the measured one, by 0.55 eV on average.", "The remaining notes are on the crystal's structure and ground state.", "The gap of a halide in r²SCAN+rVV10 is typically 25 to 35% too narrow, by our tests."], "values": {"refractive_index_at_long_wavelengths": 2.11, "electronic_permittivity": 4.44, "refractive_index_at_589_nm": 2.22, "refractive_index_at_589_nm_by_polarisation": {"across c": 2.24, "along c": 2.19}, "birefringence_at_long_wavelengths": 0.043, "birefringence_at_589_nm": 0.052, "abbe_number": 13, "onset_of_direct_absorption_at_1_per_μm_eV": 3.66, "onset_above_band_gap_eV": 0.06, "onset_of_direct_absorption_at_10_per_μm_eV": 3.85, "direct_absorption_at_589_nm_per_μm": 0, "efficiency_of_an_ideal_solar_cell_0.5_μm_thick_by_direct_absorption_percent": 0.7}, "structure": {"cell": {"a": 7.767, "c": 19.821}, "sites": [["Y", "3a", 0, 0, 0], ["In", "3a", 0, 0, 0.4841], ["Ga", "3a", 0, 0, 0.1997], ["Ga", "3a", 0, 0, 0.6831], ["Br", "9b", 0.0487, 0.351, 0.5915], ["Br", "9b", 0.0655, 0.6939, 0.7566]], "relaxed_in": "r²SCAN+rVV10", "starting_structure": "a calculated one from the Alexandria database"}, "ground_state": {"method": "r²SCAN+rVV10", "program": "dft", "energy_above_hull_meV_per_atom": 111, "magnetic_order": "none"}, "notes_on_the_results": {"notes": ["Every transition is moved up by 0.45 eV, which makes the least direct gap 3.65 eV, as in HSE06. The band gap in HSE06 is 3.60 eV, and without phonons nothing is absorbed between the two.", "The transition across r²SCAN+rVV10's least direct gap, at Γ, is weak: its Kane energy 2|p|²/m is 0.82 eV, as a mean over polarisations (0.00 across c and 2.4 along c). The first transition at that point whose mean Kane energy is 1 eV or more lies 0.15 eV higher.", "The polarisations' onsets lie close together: their spread, from where one reaches 1 per μm to where all do, is 0.04 eV.", "Up to 11 eV, the mean ε₂, smoothed by 0.1 eV, has peaks of 6.3 at 4.2 eV, 8.5 at 5.8 eV and 2.7 at 10.6 eV."]}, "run_times": {"this_property": ["HSE06 single point with band energies (10 atoms, 16 k-points, bands at 3 k-points): 38 s on 16 vCPUs (Intel Xeon).", "r²SCAN+rVV10 single point with independent-particle optics (10 atoms, 4×4×4 k-mesh, 111 bands, k·p interpolation between the k-points): 43 s on 4 vCPUs (Intel Xeon).", "r²SCAN+rVV10 single point with independent-particle optics (10 atoms, 4×4×4 k-mesh, 1 k-point for the optics, 30 empty bands): 51 s on 4 vCPUs (Intel Xeon).", "Together these used 16 vCPU-minutes."]}}